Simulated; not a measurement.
{"formula": "Sr2AuGa3Sn4", "space_group": "P-4m2", "property": "plasma frequency and Fermi velocity", "method": {"name": "r²SCAN", "program": "The DFT code and BoltzTraP2 26.3.1", "known_error": "In our tests on 28 metals, its plasma frequencies missed the measured ones by 13% in the median and were mostly too high, most of all in the magnets Fe and FeSn, at 1.7 and 2.6 times the measured."}, "notes": ["BoltzTraP2 interpolated the bands from 525 irreducible k-points. The sums over the Fermi surface are at 300 K, without spin–orbit coupling. The plasma frequency is Drude's, unscreened. All electrons are taken to have one mean free path λ, which isn't calculated. Correlations that make electrons heavier are left out.", "The remaining notes are on the crystal's structure and ground state.", "r²SCAN puts grey tin, the reference for Sn, about 0.1 eV per atom too far below white tin, the metal (against the real difference in Mehl et al., arXiv:2010.07168). So a metal's formation energy can be about 0.1 eV too high for each Sn atom, as our fit to measured intermetallics also finds, with a wide scatter. That changes its energy above the hull only where elemental Sn is a competing phase."], "values": {"plasma_frequency_eV": 5.02, "rms_fermi_velocity_1e5_m_per_s": 9.68, "resistivity_times_mean_free_path_1e-16_ohm_m2": 20.6, "lowest_plasma_frequency_eV": 1.78, "highest_plasma_frequency_eV": 6.01, "resistivity_times_mean_free_path_along_best_axis_1e-16_ohm_m2": 14.8, "resistivity_times_mean_free_path_along_worst_axis_1e-16_ohm_m2": 98.5}, "structure": {"cell": {"a": 4.938, "c": 10.651}, "sites": [["Sr", "2g", 0, 0.5, 0.2318], ["Au", "1a", 0, 0, 0], ["Ga", "1b", 0.5, 0.5, 0], ["Ga", "2g", 0, 0.5, 0.6259], ["Sn", "1c", 0.5, 0.5, 0.5], ["Sn", "1d", 0, 0, 0.5], ["Sn", "2g", 0, 0.5, 0.8752]], "relaxed_in": "r²SCAN", "starting_structure": "a calculated one from the Alexandria database"}, "ground_state": {"method": "r²SCAN", "program": "dft", "energy_above_hull_meV_per_atom": 84, "magnetic_order": "none"}, "notes_on_the_results": {"notes": ["The plasma frequency is 6.01 eV in the ab plane and 1.78 along c, with a root mean square of 5.02. On their own k-mesh, these sums have 0.27 states per eV and atom at the Fermi level.", "The resistivity times λ is 14.8 × 10⁻¹⁶ Ω m² in the ab plane and 98.5 along c, with a harmonic mean of 20.6."]}, "run_times": {"this_property": ["r²SCAN single point with band energies (10 atoms, 192 k-points, bands at 40 k-points): 26 s on 4 vCPUs (AMD EPYC).", "r²SCAN single point with band energies, 6 runs (10 atoms, 192 k-points): from 16 s (bands at 92 k-points) to 42 s (bands at 320 k-points) on 16 vCPUs (AMD EPYC), summing to 3.1 min.", "BoltzTraP2, band interpolation and Boltzmann transport, 4 runs (10 atoms): from 7 s (4 bands, 40 irreducible k-points) to 10 s (5 bands, 525 irreducible k-points) on 4 vCPUs (AMD EPYC), summing to 31 s.", "Together these used 53 vCPU-minutes."]}}